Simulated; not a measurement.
{"formula": "Ba2TiIrO6", "space_group": "Fm-3m", "property": "Mössbauer parameters", "of": {"nucleus": "193Ir"}, "method": {"name": "r²SCAN", "program": "dft", "known_error": "In our tests its isomer shifts missed 7 measured ones by 0.12 mm/s on average, of a range of 2.5, but none was in an alloy."}, "notes": ["The parameters are for atoms at rest. They are calculated with harder PAW data than usual. Velocities are for the γ ray of 73 keV.", "The hyperfine field rests on the calculated magnetic order, leaves out its orbital and dipolar parts, which can be as large, and isn't given as a value. It has hardly been tested at this nucleus, and may be several times off.", "The isomer shift is against Ir metal, from the density at the nucleus by a straight line that is fitted to the measured shifts of 7 sites. So few sites make the known error itself unsure, and five of them are complex ions, which we calculated in salts of our own choice.", "The values leave out spin–orbit coupling.", "The remaining notes are on the crystal's structure and ground state.", "Without a U, r²SCAN can turn an insulating oxide or halide with moments into a metal.", "The magnetic orders were compared without spin–orbit coupling, which is strong on Ir, and can change which is lowest.", "r²SCAN can give a metal moments that are too large, or that the real one lacks, and can choose the wrong order."], "caution": "The crystal's structure or ground state is in some doubt; see the notes after the results.", "structure": {"cell": {"a": 8.003}, "sites": [["Ba", "8c", 0.25, 0.25, 0.25], ["Ti", "4a", 0, 0, 0], ["Ir", "4b", 0.5, 0.5, 0.5], ["O", "24e", 0.2475, 0, 0]], "relaxed_in": "r²SCAN", "starting_structure": "a calculated one from the Alexandria database"}, "values": {"sites": {"Ir": {"isomer_shift_mm_per_s": -1.18, "quadrupole_splitting_mm_per_s": 0, "contact_hyperfine_field_T": null}}}, "ground_state": {"method": "r²SCAN", "program": "dft", "energy_above_hull_meV_per_atom": 10, "magnetic_order": "ferromagnetic"}, "notes_on_the_results": {"notes": ["At Ir the calculation gives a contact hyperfine field of −30.9 T, counted as positive along the crystal's net spin moment.", "By Löwdin's projections, Ir's d orbitals hold 7.01 electrons. These counts move charge from anions to cations, so they compare only between sites with like neighbours, and to about 0.03 electron.", "The remaining notes are on the crystal's structure and ground state.", "The Ir ions lie on a symmetry axis and, by a rough count from the net moment, may have their d level partly filled. Uniform strains that split it led to no clearly lower state, but no run started from a Jahn–Teller distortion that alternates from ion to ion. So r²SCAN could have missed a gap that needs such a distortion, or an order of the orbitals or charges.", "Spin–orbit coupling takes the ground state's largest spin moment from 0.44 to 0.13 μB."]}, "run_times": {"this_property": ["r²SCAN single point with electric field gradients (10 atoms, 15×15×15 k-mesh, spin-polarised, 800 eV cutoff): 47 s on 16 vCPUs (AMD EPYC).", "r²SCAN single point with electric field gradients (10 atoms, 11×11×11 k-mesh, spin-polarised, 800 eV cutoff): 62 s on 4 vCPUs (AMD EPYC).", "r²SCAN single point (10 atoms, 1,024 k-points, spin-polarised): 33 s on 4 vCPUs (AMD EPYC).", "Together these used 19 vCPU-minutes."]}}